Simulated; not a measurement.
{"material": "PdH on SiGe(110)", "family": "metallic compounds on silicon and germanium", "design": {"semiconductor": "SiGe", "face": "(110)", "contact": "PdH"}, "name": "PdH on SiGe(110)", "semiconductor": "SiGe", "semiconductor_face": "(110)", "contact": "PdH", "contact_structure": "relaxed from COD 1539199", "contact_space_group": "Fm-3m", "spin": "none, so any magnetic order is left out", "terminating_element": null, "segregated_element": null, "method": "Periodic cells of alternating semiconductor and contact, each with two interfaces and its own orientation of the contact, which takes the strain. The learned potential PET-MAD chose each cell's endings and arrangement. Our DFT code then relaxed all but the semiconductor's middle in r²SCAN (PAW, 480 eV). That build's own runs of the bulk crystals set its energies and levels against tables of the crystals' lattices, energies of formation and HSE06 band edges. Those tables and the comparison with measurements were made beforehand, with older builds of our DFT code. The potential searched each cell twice, on slabs with 6 and with 12 Å of the contact, and the first structure was kept unless the second was over 0.02 J/m² lower by that potential. A barrier joins r²SCAN's Fermi level to the bulk's HSE06 band edges through the electrostatic potential in that middle, with spin–orbit coupling in the valence edge. It and the interface energy are means of the cell's two interfaces. The interface energy is against the bulk semiconductor and the strained contact, whose strain energy is the learned potential's, at the chemical potentials given, which are in the middle of any range that is left free, and against the pure element for any added atoms. That with no reservoir has each cell at the potentials that favour it least, of those that the two crystals allow. A relaxation has settled once its forces are under 0.12 eV/Å and the next step promises under 0.03 eV, or once they are under 0.35 eV/Å and two steps have gained under 0.03 eV.", "check_against_measurements": {"summary": "This method failed its comparison with measurements on such contacts. Against published barriers of 12 compound contacts on Si and Ge, half of them sputtered nitrides and most with one reading, it was 0.30 eV off (root mean square). The difference between two contacts was 0.36 eV off, which is worse than the 0.26 eV of predicting none, and had the right sign in only 7 of 18 pairs that differ by 0.2 eV or more. Three of the nitrides, including the worst miss, had an amorphous layer at the interface, which the calculation lacks, but it fails without them too. SiGe and interface energies are unchecked. So these values are this method's, and aren't known to be a real contact's.", "properties": {}}, "notes": ["every interface is clean and at 0 K; the search lets the outer 3 to 4 Å of each crystal mix, which for a reactive metal can take up most or all of the contact, as that may be only 11 Å thick", "the search is short and can miss the lowest arrangement, and the barriers have no image lowering or band bending", "the k-mesh is shifted to leave out the zone's centre, so states at a band's very edge aren't sampled; a negative barrier means that the Fermi level lies in the band, and its size is rough", "VASP supplied the band edges' small steps from the k-mesh to the true extrema, and the spin–orbit shift", "SiGe is an ordered crystal, which stands for the alloy with equal parts"], "caution": "Some of these results are doubtful; see the notes after them.", "electron_barrier_eV": 0.76, "hole_barrier_eV": 0.28, "hse06_band_gap_eV": 1.03, "interface_energy_J_per_m2": -0.9, "interface_energy_with_no_reservoir_J_per_m2": -0.79, "values_are": "means over the cells", "cells_without_a_result": 0, "barrier_standard_error_eV": 0.08, "barrier_standard_error_is": "from the 0.14 eV by which such a contact's cells usually scatter", "chemical_potentials_against_the_elements_eV": {"Si": 0.01, "Ge": 0.01, "Pd": -0.07, "H": -0.07}, "cells": [{"contact_face": "(111)", "contact_strains_percent": [4.1, -4.4], "area_angstrom2": 87.0, "formula": "H60Ge51Pd76Si52", "electron_barrier_eV": 0.71, "hole_barrier_eV": 0.32, "interface_energy_J_per_m2": -0.8, "rough_electron_barriers_at_the_semiconductors_upper_and_lower_faces_from_the_field_in_its_middle_eV": [0.64, 0.79], "depth_of_the_deepest_atom_whose_bonding_differs_from_the_bulks_angstrom": 4.0, "k_mesh": [6, 2, 1], "largest_force_eV_per_angstrom": 0.047, "relaxation_settled": true, "thickest_mixed_layer_angstrom": 4.5, "contact_atoms": 136, "contact_atoms_over_3.6_angstrom_from_the_semiconductors": 66, "structure_from_the_learned_potential": {"lattice_angstrom": [[0.0, 5.545, 0.0], [-15.682, 0.0, 0.0], [0.16, 1.1, 39.839]], "species": ["Pd", "Pd", "Pd", "Pd", "Pd", "Pd", "Pd", "Pd", "Pd", "Pd", "Pd", "H", "H", "H", "H", "Pd", "H", "H", "H", "H", "H", "H", "H", "Ge", "Si", "Pd", "Pd", "Pd", "Pd", "Pd", "Pd", "Ge", "Pd", "Pd", "Si", "H", "Pd", "Ge", "Pd", "Si", "Pd", "Si", "Ge", "Pd", "Pd", "Pd", "Si", "Ge", "Si", "Si", "Ge", "Ge", "Ge", "Si", "Si", "Ge", "Si", "Ge", "Si", "Ge", "Si", "Ge", "Si", "Si", "Si", "Si", "Ge", "Ge", "Ge", "Ge", "Si", "Si", "Si", "Si", "Ge", "Ge", "Ge", "Ge", "Si", "Si", "Si", "Si", "Ge", "Ge", "Ge", "Ge", "Si", "Si", "Si", "Si", "Ge", "Ge", "Ge", "Ge", "Si", "Si", "Si", "Si", "Ge", "Ge", "Ge", "Ge", "Si", "Si", "Si", "Si", "Ge", "Ge", "Ge", "Ge", "Si", "Si", "Si", "Si", "Ge", "Ge", "Ge", "Ge", "Ge", "Ge", "Si", "Si", "Si", "Ge", "Si", "Ge", "Si", "Ge", "Ge", "Ge", "Ge", "H", "Si", "Si", "Si", "Ge", "Pd", "Pd", "Pd", "Si", "Pd", "Ge", "Si", "Pd", "Pd", "Pd", "Pd", "H", "H", "H", "Pd", "Pd", "Pd", "Pd", "Pd", "Pd", "Ge", "H", "Si", "Si", "Pd", "H", "H", "H", "H", "H", "H", "H", "Pd", "Pd", "Pd", "Pd", "Pd", "Pd", "Pd", "Pd", "Pd", "Pd", "Pd", "H", "H", "H", "H", "H", "H", "H", "H", "H", "H", "H", "H", "Pd", "Pd", "Pd", "Pd", "Pd", "Pd", "Pd", "Pd", "Pd", "Pd", "Pd", "Pd", "H", "H", "H", "H", "H", "H", "H", "H", "H", "H", "H", "H", "Pd", "Pd", "Pd", "Pd", "Pd", "Pd", "Pd", "Pd", "Pd", "Pd", "Pd", "Pd", "H", "H", "H", "H", "H", "H", "H", "H", "H", "H", "H", "H"], "cartesian_positions_angstrom": [[-12.513, 2.794, -16.508], [-7.296, 5.469, -16.376], [-2.041, 5.322, -16.309], [-9.866, 1.382, -16.446], [-7.272, 2.705, -16.456], [-4.675, 4.005, -16.31], [-2.111, 2.53, -16.223], [-4.689, 1.228, -15.998], [-15.083, 3.975, -15.819], [-10.013, 4.141, -15.616], [-15.122, 1.223, -16.236], [-11.465, 1.579, -15.618], [-1.17, 3.949, -15.516], [-3.762, 2.657, -15.531], [-8.892, 5.617, -15.569], [-12.563, 5.568, -15.676], [-1.153, 1.106, -15.515], [-8.843, 2.646, -15.559], [-6.438, 1.293, -15.574], [-11.5, 4.252, -16.506], [-6.362, 4.052, -15.505], [-13.375, 3.958, -15.299], [-13.971, 0.859, -14.983], [-3.524, 5.237, -14.378], [-15.077, 2.284, -14.1], [-5.983, 5.055, -13.933], [-10.992, 2.173, -13.833], [-8.028, 3.087, -13.786], [-8.831, 0.32, -13.701], [-1.381, 3.776, -13.618], [-1.408, 0.985, -13.563], [-11.237, 5.178, -13.641], [-13.398, 3.765, -13.237], [-13.376, 0.942, -12.822], [-5.781, 2.951, -12.988], [-12.28, 2.448, -12.601], [-4.164, 1.319, -12.574], [-15.392, 5.017, -12.19], [-3.812, 4.146, -12.117], [-9.372, 2.025, -12.069], [-6.986, 1.244, -11.863], [-2.219, 2.467, -11.79], [-8.586, 4.455, -11.715], [-15.458, 2.398, -11.685], [-11.074, 3.858, -11.59], [-6.236, 3.888, -10.832], [-3.956, 5.42, -10.031], [-13.733, 1.385, -9.986], [-11.762, 5.474, -9.982], [-15.658, 5.505, -9.833], [-9.876, 1.384, -9.765], [-1.951, 1.305, -9.716], [-5.773, 1.449, -9.71], [-7.825, 0.076, -9.662], [-13.693, 2.732, -7.947], [-3.9, 4.202, -7.89], [-9.845, 2.82, -7.859], [-11.802, 4.209, -7.905], [-1.981, 2.762, -7.826], [-15.666, 4.087, -7.877], [-5.851, 2.821, -7.774], [-7.849, 4.138, -7.779], [-11.777, -0.006, -5.899], [-7.853, 0.022, -5.861], [-3.903, -0.009, -5.894], [0.018, -0.024, -5.916], [-13.716, 1.399, -5.918], [-9.824, 1.402, -5.898], [-5.864, 1.374, -5.86], [-1.946, 1.376, -5.87], [-9.802, 2.772, -3.921], [-5.881, 2.772, -3.921], [-1.96, 2.772, -3.921], [-13.722, 2.772, -3.921], [-11.762, 4.158, -3.921], [-7.841, 4.158, -3.921], [-3.921, 4.158, -3.921], [0.0, 4.158, -3.921], [-7.841, 0.0, -1.96], [-3.921, 0.0, -1.96], [0.0, 0.0, -1.96], [-11.762, 0.0, -1.96], [-9.802, 1.386, -1.96], [-5.881, 1.386, -1.96], [-1.96, 1.386, -1.96], [-13.722, 1.386, -1.96], [-5.881, 2.772, 0.0], [-1.96, 2.772, 0.0], [-13.722, 2.772, 0.0], [-9.802, 2.772, 0.0], [-7.841, 4.158, 0.0], [-3.921, 4.158, 0.0], [0.0, 4.158, 0.0], [-11.762, 4.158, 0.0], [-3.921, 0.0, 1.96], [0.0, 0.0, 1.96], [-11.762, 0.0, 1.96], [-7.841, 0.0, 1.96], [-5.881, 1.386, 1.96], [-1.96, 1.386, 1.96], [-13.722, 1.386, 1.96], [-9.802, 1.386, 1.96], [-1.96, 2.772, 3.921], [-13.722, 2.772, 3.921], [-9.802, 2.772, 3.921], [-5.881, 2.772, 3.921], [-3.921, 4.158, 3.921], [0.0, 4.158, 3.921], [-11.762, 4.158, 3.921], [-7.841, 4.158, 3.921], [0.001, 0.003, 5.878], [-11.749, 0.037, 5.852], [-7.855, -0.024, 5.93], [-3.933, -0.022, 5.883], [-1.968, 1.372, 5.876], [-13.714, 1.371, 5.859], [-9.791, 1.408, 5.906], [-5.897, 1.376, 5.907], [-3.917, 4.089, 7.812], [-15.63, 4.128, 7.802], [-13.666, 2.773, 7.787], [-9.874, 2.819, 7.866], [-1.904, 2.739, 7.845], [-11.797, 4.256, 7.806], [-5.921, 2.751, 7.895], [-7.868, 4.157, 7.933], [-3.922, 5.625, 9.636], [-1.854, 1.274, 9.767], [-10.485, 1.741, 9.937], [-5.918, 1.409, 9.894], [-13.218, 1.963, 10.006], [0.236, 3.293, 10.1], [-0.011, 5.116, 9.988], [-11.906, 5.224, 10.028], [-7.77, 5.36, 10.042], [-3.666, 4.368, 11.615], [-14.871, 2.962, 11.599], [-9.791, 5.263, 11.345], [-13.916, 0.122, 11.417], [-1.629, 2.337, 11.924], [-11.951, 3.473, 11.621], [-6.918, 3.99, 11.784], [-9.68, 2.848, 11.936], [-5.099, 2.456, 12.0], [-7.722, 1.48, 12.206], [-3.191, 0.753, 13.156], [-1.124, 4.759, 12.136], [-5.017, 0.778, 12.661], [-14.477, 3.0, 13.377], [-15.203, 0.158, 12.807], [-2.899, 3.41, 13.752], [-0.339, 1.528, 13.801], [-13.065, 1.822, 13.677], [-10.198, 1.288, 13.708], [-8.435, 3.898, 13.716], [-5.865, 5.208, 13.701], [-12.024, 5.078, 13.571], [-3.799, 2.028, 14.419], [-1.634, 5.238, 14.609], [-7.96, 0.703, 14.47], [-14.483, 4.662, 14.227], [-14.35, 0.964, 14.873], [-11.582, 2.142, 14.746], [-2.14, 2.15, 15.854], [-9.888, 3.69, 15.234], [-15.048, 3.617, 15.596], [-4.981, 0.671, 15.296], [-4.881, 3.77, 15.362], [-11.735, 3.702, 15.608], [-3.745, 5.071, 15.926], [-3.865, 2.284, 16.164], [-1.1, 3.598, 16.119], [-9.012, 2.277, 16.064], [-6.472, 3.734, 16.094], [-9.161, 5.066, 16.167], [-11.708, 0.874, 16.173], [-6.418, 0.955, 16.223], [-14.273, 2.178, 16.271], [-1.178, 0.832, 16.559], [-13.757, 3.396, 17.651], [-13.271, 0.846, 17.269], [-0.477, 4.999, 17.679], [-3.241, 3.603, 17.888], [-0.094, 2.138, 17.502], [-3.229, 0.921, 17.877], [-5.894, 5.048, 17.682], [-8.169, 3.639, 17.079], [-5.865, 2.469, 17.383], [-8.598, 0.82, 17.563], [-11.322, 4.9, 17.226], [-11.116, 2.114, 17.602], [-15.336, 0.808, 18.915], [-15.43, 3.582, 18.57], [-2.341, 2.27, 18.752], [-4.914, 0.91, 18.638], [-2.359, 5.024, 18.752], [-4.934, 3.686, 18.549], [-7.545, 2.33, 18.523], [-10.09, 0.878, 18.606], [-7.531, 5.088, 18.57], [-10.323, 3.638, 18.374], [-12.752, 2.111, 18.664], [-12.875, 4.897, 18.314], [-14.407, 4.868, 19.532], [-14.784, 2.222, 20.039], [-1.36, 0.929, 19.716], [-4.057, 5.034, 19.547], [-1.758, 3.609, 20.063], [-4.349, 2.273, 20.207], [-6.68, 0.884, 19.521], [-9.563, 5.136, 19.968], [-7.008, 3.695, 19.896], [-9.242, 2.401, 19.323], [-12.162, 0.964, 20.169], [-11.891, 3.572, 19.369], [-0.811, 2.268, 21.157], [-0.783, 5.037, 21.254], [-3.445, 3.699, 21.141], [-6.021, 2.32, 21.038], [-3.46, 0.941, 21.182], [-6.056, 5.09, 21.011], [-8.676, 3.63, 20.846], [-11.299, 2.31, 21.063], [-8.657, 0.853, 21.113], [-11.223, 5.078, 20.905], [-13.941, 3.646, 20.955], [-13.789, 0.884, 21.386], [-15.485, 0.816, 22.096], [-15.544, 3.641, 21.966], [-2.525, 2.258, 22.176], [-5.122, 0.823, 21.948], [-2.502, 5.101, 22.048], [-5.157, 3.787, 21.946], [-7.77, 2.254, 21.952], [-10.269, 1.038, 21.79], [-7.704, 5.203, 22.192], [-10.22, 3.582, 21.818], [-12.929, 2.416, 22.049], [-12.938, 4.904, 21.864]]}, "structure_relaxed_in_r2scan": {"lattice_angstrom": [[0.0, 5.545, 0.0], [-15.682, 0.0, 0.0], [0.265, 1.156, 39.885]], "species": ["Pd", "Pd", "Pd", "Pd", "Pd", "Pd", "Pd", "Pd", "Pd", "Pd", "Pd", "H", "H", "H", "H", "Pd", "H", "H", "H", "H", "H", "H", "H", "Ge", "Si", "Pd", "Pd", "Pd", "Pd", "Pd", "Pd", "Ge", "Pd", "Pd", "Si", "H", "Pd", "Ge", "Pd", "Si", "Pd", "Si", "Ge", "Pd", "Pd", "Pd", "Si", "Ge", "Si", "Si", "Ge", "Ge", "Ge", "Si", "Si", "Ge", "Si", "Ge", "Si", "Ge", "Si", "Ge", "Si", "Si", "Si", "Si", "Ge", "Ge", "Ge", "Ge", "Si", "Si", "Si", "Si", "Ge", "Ge", "Ge", "Ge", "Si", "Si", "Si", "Si", "Ge", "Ge", "Ge", "Ge", "Si", "Si", "Si", "Si", "Ge", "Ge", "Ge", "Ge", "Si", "Si", "Si", "Si", "Ge", "Ge", "Ge", "Ge", "Si", "Si", "Si", "Si", "Ge", "Ge", "Ge", "Ge", "Si", "Si", "Si", "Si", "Ge", "Ge", "Ge", "Ge", "Ge", "Ge", "Si", "Si", "Si", "Ge", "Si", "Ge", "Si", "Ge", "Ge", "Ge", "Ge", "H", "Si", "Si", "Si", "Ge", "Pd", "Pd", "Pd", "Si", "Pd", "Ge", "Si", "Pd", "Pd", "Pd", "Pd", "H", "H", "H", "Pd", "Pd", "Pd", "Pd", "Pd", "Pd", "Ge", "H", "Si", "Si", "Pd", "H", "H", "H", "H", "H", "H", "H", "Pd", "Pd", "Pd", "Pd", "Pd", "Pd", "Pd", "Pd", "Pd", "Pd", "Pd", "H", "H", "H", "H", "H", "H", "H", "H", "H", "H", "H", "H", "Pd", "Pd", "Pd", "Pd", "Pd", "Pd", "Pd", "Pd", "Pd", "Pd", "Pd", "Pd", "H", "H", "H", "H", "H", "H", "H", "H", "H", "H", "H", "H", "Pd", "Pd", "Pd", "Pd", "Pd", "Pd", "Pd", "Pd", "Pd", "Pd", "Pd", "Pd", "H", "H", "H", "H", "H", "H", "H", "H", "H", "H", "H", "H"], "cartesian_positions_angstrom": [[-12.48, 2.811, -16.667], [-7.31, 5.444, -16.427], [-1.936, 5.248, -16.273], [-9.809, 1.407, -16.463], [-7.19, 2.672, -16.459], [-4.604, 3.957, -16.326], [-2.105, 2.482, -16.352], [-4.634, 1.138, -16.234], [-14.973, 4.073, -15.475], [-9.996, 4.14, -15.606], [-15.084, 1.384, -16.184], [-11.467, 1.682, -15.682], [-1.134, 3.847, -15.519], [-3.837, 2.574, -15.607], [-8.884, 5.599, -15.573], [-12.493, 5.602, -15.843], [-1.105, 1.135, -15.615], [-8.78, 2.714, -15.597], [-6.345, 1.201, -15.597], [-11.461, 4.269, -16.529], [-6.33, 4.063, -15.598], [-13.263, 3.938, -15.571], [-14.273, 0.184, -15.292], [-3.541, 5.251, -14.399], [-15.003, 2.188, -13.973], [-5.989, 5.033, -14.022], [-11.045, 2.166, -13.872], [-8.051, 3.022, -13.788], [-8.907, 0.258, -13.675], [-1.374, 3.775, -13.588], [-1.434, 1.001, -13.582], [-11.396, 5.131, -13.697], [-13.45, 3.702, -12.95], [-13.326, 0.909, -12.611], [-5.855, 3.012, -12.855], [-12.213, 2.387, -12.536], [-4.216, 1.328, -12.596], [-15.439, 5.021, -12.13], [-3.863, 4.175, -12.121], [-9.4, 1.996, -12.094], [-6.968, 1.119, -11.875], [-2.29, 2.461, -11.827], [-8.545, 4.407, -11.69], [-15.53, 2.246, -11.589], [-11.028, 3.882, -11.63], [-6.213, 3.836, -10.678], [-3.973, 5.41, -10.007], [-13.747, 1.362, -9.891], [-11.761, 5.471, -9.994], [-15.683, 5.511, -9.754], [-9.871, 1.384, -9.772], [-1.99, 1.33, -9.711], [-5.784, 1.436, -9.683], [-7.833, 0.086, -9.658], [-13.706, 2.754, -7.913], [-3.9, 4.217, -7.867], [-9.847, 2.825, -7.863], [-11.803, 4.219, -7.908], [-1.992, 2.759, -7.801], [-15.692, 4.089, -7.832], [-5.851, 2.838, -7.763], [-7.85, 4.146, -7.771], [-11.775, 0.001, -5.899], [-7.853, 0.032, -5.855], [-3.906, 0.004, -5.875], [0.011, -0.011, -5.897], [-13.72, 1.398, -5.909], [-9.824, 1.41, -5.903], [-5.868, 1.381, -5.856], [-1.953, 1.376, -5.857], [-9.802, 2.772, -3.921], [-5.881, 2.772, -3.921], [-1.96, 2.772, -3.921], [-13.722, 2.772, -3.921], [-11.762, 4.158, -3.921], [-7.841, 4.158, -3.921], [-3.921, 4.158, -3.921], [0.0, 4.158, -3.921], [-7.841, 0.0, -1.96], [-3.921, 0.0, -1.96], [0.0, 0.0, -1.96], [-11.762, 0.0, -1.96], [-9.802, 1.386, -1.96], [-5.881, 1.386, -1.96], [-1.96, 1.386, -1.96], [-13.722, 1.386, -1.96], [-5.881, 2.772, 0.0], [-1.96, 2.772, 0.0], [-13.722, 2.772, 0.0], [-9.802, 2.772, 0.0], [-7.841, 4.158, 0.0], [-3.921, 4.158, 0.0], [0.0, 4.158, 0.0], [-11.762, 4.158, 0.0], [-3.921, 0.0, 1.96], [0.0, 0.0, 1.96], [-11.762, 0.0, 1.96], [-7.841, 0.0, 1.96], [-5.881, 1.386, 1.96], [-1.96, 1.386, 1.96], [-13.722, 1.386, 1.96], [-9.802, 1.386, 1.96], [-1.96, 2.772, 3.921], [-13.722, 2.772, 3.921], [-9.802, 2.772, 3.921], [-5.881, 2.772, 3.921], [-3.921, 4.158, 3.921], [0.0, 4.158, 3.921], [-11.762, 4.158, 3.921], [-7.841, 4.158, 3.921], [-0.021, 0.014, 5.862], [-11.763, 0.05, 5.829], [-7.871, -0.003, 5.905], [-3.945, -0.013, 5.888], [-1.986, 1.386, 5.883], [-13.737, 1.369, 5.842], [-9.808, 1.412, 5.89], [-5.908, 1.386, 5.914], [-3.951, 4.121, 7.838], [-15.647, 4.149, 7.79], [-13.684, 2.777, 7.746], [-9.893, 2.816, 7.838], [-1.938, 2.763, 7.85], [-11.809, 4.244, 7.762], [-5.961, 2.782, 7.891], [-7.907, 4.185, 7.9], [-3.958, 5.67, 9.658], [-1.895, 1.315, 9.785], [-10.537, 1.741, 9.91], [-5.976, 1.436, 9.894], [-13.222, 1.942, 9.939], [0.159, 3.362, 10.167], [-0.052, 5.187, 9.942], [-11.926, 5.236, 9.96], [-7.745, 5.323, 10.038], [-3.868, 4.448, 11.677], [-14.853, 2.926, 11.588], [-9.809, 5.222, 11.276], [-13.963, 0.138, 11.391], [-1.558, 2.314, 11.963], [-11.985, 3.473, 11.547], [-6.883, 3.978, 11.777], [-9.769, 2.832, 12.0], [-5.111, 2.38, 12.073], [-7.781, 1.514, 12.172], [-3.116, 0.76, 13.267], [-0.997, 4.805, 12.16], [-4.895, 0.682, 12.563], [-14.435, 2.989, 13.383], [-15.13, 0.077, 12.838], [-2.86, 3.45, 13.634], [-0.279, 1.557, 13.883], [-13.006, 1.877, 13.674], [-10.205, 1.285, 13.766], [-8.443, 3.963, 13.686], [-5.866, 5.278, 13.674], [-12.042, 5.106, 13.432], [-3.823, 2.139, 14.351], [-1.538, 5.22, 14.617], [-7.927, 0.755, 14.458], [-14.428, 4.627, 14.253], [-14.335, 1.048, 14.814], [-11.628, 2.094, 14.858], [-2.156, 2.136, 16.014], [-9.693, 3.716, 15.171], [-14.968, 3.573, 15.641], [-4.96, 0.626, 15.318], [-4.839, 3.814, 15.424], [-11.624, 3.771, 15.462], [-3.674, 5.086, 15.914], [-3.875, 2.302, 16.102], [-1.026, 3.535, 16.029], [-8.985, 2.307, 16.072], [-6.446, 3.759, 16.051], [-9.057, 5.108, 16.196], [-11.607, 0.899, 16.256], [-6.402, 0.94, 16.233], [-14.2, 2.14, 16.305], [-1.166, 0.796, 16.595], [-13.762, 3.309, 17.673], [-13.217, 0.807, 17.28], [-0.807, 4.746, 17.586], [-3.257, 3.565, 17.876], [0.09, 1.945, 17.505], [-3.23, 0.84, 17.873], [-5.828, 5.051, 17.816], [-8.176, 3.654, 17.133], [-5.773, 2.5, 17.141], [-8.506, 0.878, 17.511], [-11.358, 4.782, 17.171], [-11.095, 2.07, 17.649], [-15.268, 0.776, 18.97], [-15.463, 3.522, 18.551], [-2.33, 2.213, 18.774], [-4.857, 0.862, 18.671], [-2.35, 4.969, 18.694], [-4.909, 3.618, 18.525], [-7.494, 2.34, 18.492], [-9.98, 0.905, 18.647], [-7.464, 5.1, 18.624], [-10.328, 3.648, 18.295], [-12.699, 2.026, 18.719], [-12.903, 4.811, 18.234], [-14.38, 4.802, 19.433], [-14.841, 2.306, 20.006], [-1.314, 0.937, 19.656], [-4.042, 4.943, 19.693], [-1.756, 3.53, 20.138], [-4.293, 2.346, 20.232], [-6.648, 1.008, 19.576], [-9.407, 5.101, 19.905], [-7.007, 3.65, 19.822], [-9.136, 2.393, 19.42], [-12.182, 0.999, 20.217], [-11.913, 3.565, 19.284], [-0.721, 2.258, 21.153], [-0.764, 5.038, 21.212], [-3.406, 3.76, 21.068], [-5.988, 2.301, 20.998], [-3.355, 0.99, 21.225], [-5.978, 5.08, 21.031], [-8.674, 3.594, 20.788], [-11.23, 2.282, 21.114], [-8.613, 0.808, 21.16], [-11.236, 5.059, 20.731], [-13.912, 3.659, 20.918], [-13.757, 0.902, 21.512], [-15.522, 0.815, 21.996], [-15.525, 3.668, 21.922], [-2.694, 2.198, 22.603], [-5.105, 0.906, 21.897], [-2.515, 5.113, 22.13], [-5.487, 3.734, 22.101], [-8.085, 2.198, 22.278], [-10.311, 0.872, 21.612], [-7.498, 5.226, 22.126], [-10.195, 3.573, 21.799], [-13.064, 2.538, 22.127], [-12.849, 4.902, 21.748]]}}, {"contact_face": "(110)", "contact_strains_percent": [-4.4, -4.4], "area_angstrom2": 65.2, "formula": "H47Ge35Pd57Si37", "electron_barrier_eV": 0.84, "hole_barrier_eV": 0.2, "interface_energy_J_per_m2": -0.92, "rough_electron_barriers_at_the_semiconductors_upper_and_lower_faces_from_the_field_in_its_middle_eV": [0.91, 0.76], "depth_of_the_deepest_atom_whose_bonding_differs_from_the_bulks_angstrom": 3.8, "k_mesh": [4, 4, 1], "largest_force_eV_per_angstrom": 0.08, "relaxation_settled": true, "thickest_mixed_layer_angstrom": 5.6, "contact_atoms": 104, "contact_atoms_over_3.6_angstrom_from_the_semiconductors": 39, "structure_from_the_learned_potential": {"lattice_angstrom": [[3.921, 5.545, 0.0], [-7.841, 5.545, 0.0], [0.377, 0.412, 38.544]], "species": ["H", "H", "H", "H", "H", "Pd", "Pd", "Pd", "H", "H", "H", "H", "Pd", "H", "Pd", "Ge", "Pd", "Pd", "H", "Pd", "Si", "Pd", "Pd", "H", "Si", "Pd", "Pd", "Pd", "Si", "Pd", "Si", "Ge", "Pd", "Pd", "Pd", "Si", "Ge", "Pd", "Ge", "Pd", "Si", "Pd", "Si", "Ge", "Si", "Ge", "Ge", "Si", "Si", "Si", "Ge", "Ge", "Ge", "Si", "Si", "Si", "Ge", "Ge", "Ge", "Si", "Si", "Si", "Ge", "Ge", "Ge", "Si", "Si", "Si", "Ge", "Ge", "Ge", "Si", "Si", "Si", "Ge", "Ge", "Ge", "Si", "Si", "Si", "Ge", "Ge", "Ge", "Si", "Si", "Si", "Ge", "Ge", "Ge", "Si", "Si", "Si", "Ge", "Ge", "Ge", "Ge", "Ge", "Ge", "Si", "Pd", "Pd", "Pd", "Si", "Pd", "Pd", "Si", "Pd", "Si", "Pd", "H", "Si", "Pd", "Pd", "H", "Pd", "Pd", "Pd", "Ge", "H", "H", "H", "H", "Pd", "Pd", "H", "H", "H", "Pd", "H", "H", "Pd", "Pd", "Pd", "Pd", "H", "H", "H", "H", "H", "H", "Pd", "Pd", "Pd", "Pd", "Pd", "Pd", "H", "H", "H", "H", "H", "H", "Pd", "Pd", "Pd", "Pd", "Pd", "Pd", "H", "H", "H", "H", "H", "H", "Pd", "Pd", "Pd", "Pd", "Pd", "Pd", "H", "H", "H", "H", "H", "H"], "cartesian_positions_angstrom": [[1.33, 5.485, -16.467], [-5.073, 6.729, -16.397], [-0.252, 8.968, -16.324], [3.642, 5.765, -16.83], [-2.803, 7.764, -16.395], [-0.647, 2.236, -16.353], [-3.762, 9.528, -16.054], [-1.958, 6.601, -15.276], [-1.981, 5.162, -16.426], [1.574, 7.559, -15.659], [2.919, 3.327, -14.85], [-1.749, 8.094, -14.193], [-4.911, 7.045, -14.656], [-0.03, 3.796, -15.759], [0.465, 8.546, -14.693], [0.606, 0.666, -14.856], [1.82, 6.069, -14.662], [-5.707, 4.378, -14.053], [0.046, 5.72, -14.121], [-0.928, 4.181, -14.206], [-3.38, 5.289, -13.854], [-2.735, 7.529, -12.707], [-4.531, 9.668, -13.234], [1.752, 4.824, -13.33], [-1.956, 2.319, -12.862], [0.521, 5.882, -12.221], [0.25, 1.285, -12.502], [-4.244, 3.162, -11.867], [-2.61, 9.781, -11.726], [-4.871, 5.971, -11.888], [2.311, 2.722, -11.639], [-0.004, 3.494, -11.237], [-2.117, 4.77, -11.842], [-1.798, 2.018, -10.406], [-4.521, 10.308, -10.384], [-1.285, 6.8, -10.963], [1.016, 5.459, -9.669], [-1.805, 9.993, -9.426], [-5.485, 6.899, -9.54], [-3.138, 6.187, -9.584], [-1.909, 2.776, -8.087], [-0.275, 7.652, -9.031], [-5.853, 8.326, -7.68], [-3.96, 9.79, -7.994], [-2.43, 7.87, -8.068], [0.043, 4.155, -7.779], [-3.698, 4.433, -7.929], [-3.904, 5.534, -5.833], [-7.857, 5.539, -5.933], [0.022, 5.598, -5.876], [-1.975, 6.944, -5.873], [-5.873, 6.874, -5.817], [1.987, 7.007, -5.973], [-1.96, 8.317, -3.921], [-5.881, 8.317, -3.921], [-1.96, 2.772, -3.921], [-3.921, 4.158, -3.921], [-3.921, 9.703, -3.921], [-0.0, 4.158, -3.921], [-3.921, 5.545, -1.96], [-0.0, 0.0, -1.96], [-0.0, 5.545, -1.96], [-1.96, 6.931, -1.96], [-5.881, 6.931, -1.96], [1.96, 6.931, -1.96], [-1.96, 8.317, -0.0], [-5.881, 8.317, -0.0], [-1.96, 2.772, -0.0], [-3.921, 4.158, 0.0], [-3.921, 9.703, 0.0], [-0.0, 4.158, 0.0], [-3.921, 5.545, 1.96], [-7.841, 5.545, 1.96], [-0.0, 5.545, 1.96], [-1.96, 6.931, 1.96], [-5.881, 6.931, 1.96], [1.96, 6.931, 1.96], [-1.96, 8.317, 3.921], [1.96, 2.772, 3.921], [-1.96, 2.772, 3.921], [-3.921, 4.158, 3.921], [-3.921, 9.703, 3.921], [0.0, 4.158, 3.921], [-3.932, 5.574, 5.858], [-7.849, 5.455, 5.973], [0.01, 5.544, 5.93], [-1.956, 6.937, 5.858], [-5.926, 6.9, 5.856], [1.995, 6.9, 5.86], [-1.932, 2.843, 7.732], [1.908, 2.75, 7.787], [-1.969, 8.295, 7.828], [-3.935, 4.147, 7.763], [0.03, 4.248, 7.988], [-3.974, 9.692, 8.075], [-1.622, 6.691, 9.596], [-6.358, 6.998, 9.771], [-2.062, 1.644, 9.802], [-3.524, 5.198, 9.881], [-4.03, 7.474, 10.724], [3.536, 5.386, 10.29], [0.405, 5.228, 10.355], [2.064, 3.569, 11.361], [-3.088, 3.382, 11.422], [-0.298, 2.579, 11.341], [-1.732, 8.227, 11.526], [-5.43, 5.049, 11.328], [-1.239, 4.742, 12.127], [-3.175, 5.888, 12.907], [-2.608, 1.878, 12.428], [0.585, 0.613, 12.512], [-3.597, 9.318, 12.7], [-0.356, 6.884, 12.904], [-3.655, 7.637, 13.595], [0.792, 4.254, 13.327], [-5.52, 7.443, 13.438], [-1.494, 0.944, 13.534], [-3.789, 3.715, 14.131], [-2.635, 9.563, 14.29], [0.755, 5.996, 14.32], [-0.654, 3.675, 14.358], [1.5, 3.04, 14.676], [-1.517, 5.125, 14.966], [-2.18, 7.951, 14.848], [-5.372, 6.094, 14.662], [2.944, 5.053, 14.847], [-1.587, 1.959, 15.071], [-7.101, 5.537, 14.94], [-2.873, 6.228, 15.389], [-1.026, 6.911, 15.741], [0.688, 7.282, 15.696], [-0.173, 2.668, 15.689], [-4.351, 5.41, 15.91], [2.606, 3.726, 15.947], [-0.872, 4.364, 16.494], [-4.95, 7.335, 16.513], [-3.62, 3.471, 16.55], [1.66, 5.147, 16.512], [0.283, 1.052, 16.438], [-2.518, 8.535, 16.5], [-6.286, 6.934, 17.676], [-2.323, 4.018, 17.522], [-1.107, 0.557, 17.652], [-3.627, 7.672, 17.627], [-4.978, 3.049, 17.569], [0.333, 5.001, 17.657], [-1.741, 2.301, 18.063], [-5.606, 4.844, 17.943], [-0.406, 6.705, 18.027], [0.93, 3.116, 18.108], [-4.139, 9.434, 17.56], [-2.879, 5.772, 17.998], [-7.003, 4.453, 19.05], [-3.084, 1.943, 19.367], [2.169, 3.498, 19.506], [-4.325, 5.363, 19.155], [-1.649, 6.286, 19.244], [-0.469, 2.884, 19.357], [1.699, 5.26, 18.936], [-2.455, 8.186, 19.029], [-1.093, 4.562, 19.842], [0.329, 0.636, 18.824], [-4.97, 7.164, 19.612], [-3.723, 3.646, 19.736], [-3.621, 7.626, 20.852], [0.093, 5.491, 21.543], [-6.163, 6.549, 21.01], [-5.007, 3.265, 21.041], [-2.394, 4.32, 21.133], [-1.181, 0.329, 20.67], [0.883, 2.942, 20.696], [-3.153, 5.878, 20.496], [-1.664, 2.122, 20.493], [-4.599, 9.6, 20.853], [-5.853, 4.801, 21.36], [-0.269, 7.056, 20.728]]}, "structure_relaxed_in_r2scan": {"lattice_angstrom": [[3.921, 5.545, 0.0], [-7.841, 5.545, 0.0], [0.314, 0.439, 38.523]], "species": ["H", "H", "H", "H", "H", "Pd", "Pd", "Pd", "H", "H", "H", "H", "Pd", "H", "Pd", "Ge", "Pd", "Pd", "H", "Pd", "Si", "Pd", "Pd", "H", "Si", "Pd", "Pd", "Pd", "Si", "Pd", "Si", "Ge", "Pd", "Pd", "Pd", "Si", "Ge", "Pd", "Ge", "Pd", "Si", "Pd", "Si", "Ge", "Si", "Ge", "Ge", "Si", "Si", "Si", "Ge", "Ge", "Ge", "Si", "Si", "Si", "Ge", "Ge", "Ge", "Si", "Si", "Si", "Ge", "Ge", "Ge", "Si", "Si", "Si", "Ge", "Ge", "Ge", "Si", "Si", "Si", "Ge", "Ge", "Ge", "Si", "Si", "Si", "Ge", "Ge", "Ge", "Si", "Si", "Si", "Ge", "Ge", "Ge", "Si", "Si", "Si", "Ge", "Ge", "Ge", "Ge", "Ge", "Ge", "Si", "Pd", "Pd", "Pd", "Si", "Pd", "Pd", "Si", "Pd", "Si", "Pd", "H", "Si", "Pd", "Pd", "H", "Pd", "Pd", "Pd", "Ge", "H", "H", "H", "H", "Pd", "Pd", "H", "H", "H", "Pd", "H", "H", "Pd", "Pd", "Pd", "Pd", "H", "H", "H", "H", "H", "H", "Pd", "Pd", "Pd", "Pd", "Pd", "Pd", "H", "H", "H", "H", "H", "H", "Pd", "Pd", "Pd", "Pd", "Pd", "Pd", "H", "H", "H", "H", "H", "H", "Pd", "Pd", "Pd", "Pd", "Pd", "Pd", "H", "H", "H", "H", "H", "H"], "cartesian_positions_angstrom": [[1.455, 5.369, -16.495], [-5.033, 6.823, -16.259], [-0.027, 9.058, -16.222], [3.755, 5.487, -16.836], [-2.651, 7.65, -16.346], [-0.704, 2.169, -16.338], [-3.623, 9.42, -15.997], [-1.789, 6.473, -15.109], [-1.922, 4.974, -16.303], [1.494, 7.567, -15.699], [2.973, 3.306, -14.862], [-1.733, 7.972, -14.065], [-5.28, 7.152, -14.409], [0.102, 3.648, -15.813], [1.069, 9.038, -14.714], [0.342, 0.553, -14.769], [1.472, 6.168, -14.693], [-5.631, 4.271, -14.02], [-0.301, 5.556, -14.532], [-0.102, 3.805, -13.958], [-3.595, 5.551, -13.888], [-2.809, 7.563, -12.614], [-4.616, 9.769, -13.291], [1.466, 4.696, -13.68], [-1.868, 2.244, -12.871], [0.953, 5.691, -11.969], [0.397, 1.263, -12.377], [-4.092, 2.974, -12.059], [-2.704, 9.848, -11.768], [-4.805, 5.787, -11.742], [2.463, 2.59, -11.733], [-0.014, 3.49, -11.225], [-2.073, 4.789, -12.153], [-1.721, 2.003, -10.322], [-4.633, 10.232, -10.444], [-1.066, 6.636, -11.159], [1.013, 5.58, -9.444], [-1.989, 9.961, -9.428], [-5.277, 6.87, -9.498], [-2.879, 6.354, -9.671], [-2.007, 2.788, -8.088], [-0.318, 7.747, -9.166], [-5.9, 8.288, -7.658], [-4.078, 9.819, -7.987], [-2.394, 7.926, -8.015], [-0.009, 4.11, -7.744], [-3.737, 4.591, -8.094], [-3.935, 5.513, -5.869], [-7.902, 5.555, -5.919], [0.001, 5.587, -5.856], [-2.001, 6.935, -5.854], [-5.898, 6.858, -5.79], [1.94, 7.033, -5.964], [-1.96, 8.317, -3.921], [-5.881, 8.317, -3.921], [-1.96, 2.772, -3.921], [-3.921, 4.158, -3.921], [-3.921, 9.703, -3.921], [0.0, 4.158, -3.921], [-3.921, 5.545, -1.96], [0.0, 0.0, -1.96], [0.0, 5.545, -1.96], [-1.96, 6.931, -1.96], [-5.881, 6.931, -1.96], [1.96, 6.931, -1.96], [-1.96, 8.317, 0.0], [-5.881, 8.317, 0.0], [-1.96, 2.772, 0.0], [-3.921, 4.158, 0.0], [-3.921, 9.703, 0.0], [0.0, 4.158, 0.0], [-3.921, 5.545, 1.96], [-7.841, 5.545, 1.96], [0.0, 5.545, 1.96], [-1.96, 6.931, 1.96], [-5.881, 6.931, 1.96], [1.96, 6.931, 1.96], [-1.96, 8.317, 3.921], [1.96, 2.772, 3.921], [-1.96, 2.772, 3.921], [-3.921, 4.158, 3.921], [-3.921, 9.703, 3.921], [0.0, 4.158, 3.921], [-3.911, 5.59, 5.84], [-7.835, 5.463, 5.951], [0.015, 5.554, 5.925], [-1.94, 6.951, 5.857], [-5.909, 6.901, 5.846], [2.003, 6.9, 5.845], [-1.934, 2.832, 7.72], [1.923, 2.747, 7.787], [-1.947, 8.34, 7.801], [-3.912, 4.184, 7.75], [0.039, 4.224, 7.965], [-3.962, 9.71, 8.055], [-1.64, 6.764, 9.604], [-6.389, 6.994, 9.772], [-2.084, 1.598, 9.755], [-3.528, 5.241, 9.883], [-4.038, 7.534, 10.691], [3.489, 5.348, 10.304], [0.346, 5.222, 10.309], [2.027, 3.557, 11.4], [-3.158, 3.371, 11.401], [-0.361, 2.579, 11.303], [-1.769, 8.249, 11.583], [-5.467, 5.044, 11.221], [-1.327, 4.715, 12.099], [-3.254, 5.879, 12.899], [-2.723, 1.883, 12.381], [0.619, 0.64, 12.486], [-3.624, 9.333, 12.716], [-0.423, 6.812, 12.864], [-3.711, 7.675, 13.567], [0.688, 4.203, 13.315], [-5.566, 7.474, 13.522], [-1.541, 0.933, 13.363], [-3.786, 3.709, 14.204], [-2.672, 9.561, 14.322], [0.769, 5.88, 14.134], [-0.764, 3.666, 14.353], [1.378, 3.086, 14.8], [-1.573, 5.12, 14.937], [-2.2, 7.957, 14.851], [-5.465, 6.082, 14.627], [2.954, 4.939, 14.837], [-1.612, 1.863, 14.966], [-7.199, 5.544, 14.902], [-2.856, 6.237, 15.421], [-1.059, 6.82, 15.665], [0.651, 7.209, 15.576], [-0.242, 2.639, 15.663], [-4.365, 5.492, 15.839], [2.525, 3.734, 15.97], [-0.878, 4.359, 16.475], [-4.976, 7.462, 16.517], [-3.41, 3.007, 16.734], [1.665, 5.229, 16.497], [0.194, 1.022, 16.431], [-2.559, 8.528, 16.51], [-6.278, 6.852, 17.618], [-2.336, 4.085, 17.521], [-1.126, 0.616, 17.652], [-3.608, 7.655, 17.618], [-4.994, 3.214, 17.496], [0.346, 4.983, 17.642], [-1.72, 2.388, 18.211], [-5.589, 5.0, 17.956], [-0.301, 6.586, 18.157], [0.94, 3.015, 18.164], [-4.26, 9.23, 18.167], [-2.88, 5.768, 18.088], [-6.943, 4.452, 19.21], [-3.068, 1.963, 19.379], [2.219, 3.441, 19.404], [-4.336, 5.429, 19.221], [-1.63, 6.369, 19.26], [-0.434, 2.923, 19.397], [1.756, 5.284, 18.913], [-2.241, 8.092, 18.783], [-1.072, 4.656, 19.788], [0.318, 0.573, 18.745], [-4.943, 7.116, 19.829], [-3.698, 3.662, 19.887], [-3.592, 7.625, 20.947], [0.116, 5.46, 21.634], [-6.118, 6.585, 21.251], [-4.943, 3.226, 21.165], [-2.388, 4.362, 21.051], [-1.135, 0.314, 20.607], [0.822, 2.817, 20.791], [-3.133, 5.932, 20.542], [-1.614, 2.161, 20.511], [-4.364, 9.584, 20.573], [-5.751, 4.79, 21.444], [-0.32, 7.052, 20.711]]}}, {"contact_face": "(110)", "contact_strains_percent": [-4.4, -4.4], "area_angstrom2": 43.5, "formula": "H29Ge26Pd37Si26", "electron_barrier_eV": 0.72, "hole_barrier_eV": 0.32, "interface_energy_J_per_m2": -0.99, "depth_of_the_deepest_atom_whose_bonding_differs_from_the_bulks_angstrom": 4.0, "k_mesh": [4, 4, 1], "largest_force_eV_per_angstrom": 0.043, "relaxation_settled": true, "thickest_mixed_layer_angstrom": 4.7, "contact_atoms": 66, "contact_atoms_over_3.6_angstrom_from_the_semiconductors": 28, "structure_from_the_learned_potential": {"lattice_angstrom": [[3.921, 5.545, 0.0], [-3.921, 5.545, 0.0], [-1.431, 1.961, 39.732]], "species": ["H", "H", "H", "H", "Pd", "Pd", "Pd", "H", "H", "H", "H", "Pd", "Si", "Si", "Pd", "Pd", "Pd", "H", "Pd", "Pd", "Ge", "Pd", "Pd", "Ge", "Pd", "Ge", "Si", "Si", "Ge", "Si", "Si", "Ge", "Ge", "Si", "Si", "Ge", "Ge", "Si", "Si", "Ge", "Ge", "Si", "Si", "Ge", "Ge", "Si", "Si", "Ge", "Ge", "Si", "Si", "Ge", "Ge", "Si", "Si", "Ge", "Ge", "Si", "Si", "Ge", "Ge", "Ge", "Ge", "Si", "Ge", "Si", "Ge", "Pd", "Si", "Pd", "Pd", "Si", "Pd", "Si", "Ge", "Pd", "Si", "Pd", "Pd", "Ge", "H", "Pd", "H", "Pd", "Pd", "H", "H", "Pd", "Pd", "Pd", "H", "H", "H", "H", "Pd", "H", "Pd", "H", "Pd", "H", "Pd", "H", "Pd", "H", "Pd", "H", "Pd", "H", "Pd", "H", "Pd", "H", "Pd", "H", "Pd", "H", "Pd", "H"], "cartesian_positions_angstrom": [[2.075, 4.88, -17.171], [-0.836, 4.822, -17.015], [-1.088, 7.563, -16.883], [2.473, 7.523, -16.86], [0.594, 1.564, -16.798], [0.682, 7.815, -16.54], [0.703, 4.804, -16.007], [-3.352, 5.502, -16.104], [0.564, 3.019, -15.522], [2.174, 4.246, -15.076], [-1.762, 4.027, -14.698], [-0.988, 2.393, -14.53], [-3.258, 6.033, -14.57], [0.585, 7.011, -14.382], [-1.724, 8.019, -14.574], [-0.952, 5.376, -13.768], [2.186, 5.328, -13.655], [0.615, 4.514, -13.265], [0.676, 9.299, -13.516], [0.352, 1.108, -12.341], [-1.537, 2.687, -11.919], [0.089, 7.174, -11.653], [0.711, 3.783, -11.601], [-0.776, 9.594, -11.57], [-1.778, 5.061, -11.058], [-2.101, 7.452, -10.213], [0.227, 5.322, -9.907], [0.05, 11.037, -9.839], [2.007, 6.912, -9.725], [-1.967, 8.31, -7.924], [-1.966, 2.803, -7.828], [0.004, 4.169, -7.805], [-0.007, 9.707, -7.83], [-3.922, 5.545, -5.882], [0.007, 5.557, -5.872], [-1.958, 6.931, -5.92], [1.968, 6.938, -5.88], [-1.96, 8.317, -3.921], [-1.96, 2.772, -3.921], [-0.0, 9.703, -3.921], [-0.0, 4.158, -3.921], [-0.0, 0.0, -1.96], [-0.0, 5.545, -1.96], [-1.96, 6.931, -1.96], [1.96, 6.931, -1.96], [-1.96, 8.317, -0.0], [-1.96, 2.772, -0.0], [-0.0, 9.703, 0.0], [0.0, 4.158, 0.0], [-3.921, 5.545, 1.96], [0.0, 5.545, 1.96], [-1.96, 6.931, 1.96], [1.96, 6.931, 1.96], [1.96, 2.772, 3.921], [-1.96, 2.772, 3.921], [0.0, 9.703, 3.921], [-0.0, 4.158, 3.921], [-3.934, 5.582, 5.841], [0.021, 5.543, 5.88], [-1.942, 6.919, 5.914], [1.948, 6.96, 5.904], [-0.043, 4.036, 7.751], [-0.011, 9.704, 7.722], [2.005, 2.71, 7.941], [-0.046, 5.197, 9.92], [1.905, 8.239, 7.951], [3.764, 5.528, 9.766], [4.332, 7.938, 9.9], [2.846, 2.014, 10.179], [1.851, 11.252, 11.32], [1.644, 6.988, 9.943], [-0.144, 4.426, 12.456], [-0.075, 9.226, 11.493], [1.962, 5.167, 11.679], [2.19, 8.212, 12.009], [1.459, 2.632, 12.555], [0.4, 11.464, 13.21], [-1.064, 6.019, 13.945], [2.073, 6.453, 13.731], [-1.134, 8.399, 14.645], [-0.08, 5.93, 15.487], [1.036, 9.351, 14.059], [-1.255, 4.232, 14.959], [0.763, 4.292, 15.047], [-3.347, 7.027, 15.291], [2.777, 7.536, 15.096], [2.117, 5.377, 15.378], [-0.816, 6.975, 16.675], [2.433, 8.729, 16.324], [-0.61, 10.093, 16.351], [1.026, 9.647, 16.914], [0.569, 3.713, 16.88], [-2.808, 6.447, 17.031], [0.942, 6.831, 17.195], [1.195, 10.716, 18.324], [-1.17, 7.917, 18.41], [0.78, 2.4, 18.054], [3.24, 5.051, 18.177], [0.948, 5.182, 17.935], [2.917, 7.828, 18.002], [1.262, 7.864, 18.604], [-0.784, 5.203, 18.653], [3.225, 6.576, 20.282], [1.076, 3.908, 19.376], [-0.7, 3.852, 19.979], [1.325, 6.748, 20.233], [-0.942, 6.673, 19.747], [1.292, 9.276, 19.829], [-1.043, 9.479, 19.522], [-2.764, 6.47, 20.16], [0.871, 8.172, 21.416], [-0.754, 4.918, 21.683], [1.366, 10.891, 21.671], [-0.842, 8.166, 20.921], [1.425, 2.605, 21.634], [2.928, 5.598, 21.721], [1.066, 5.377, 21.608], [3.406, 8.06, 21.31]]}, "structure_relaxed_in_r2scan": {"lattice_angstrom": [[3.921, 5.545, 0.0], [-3.921, 5.545, 0.0], [-1.471, 1.985, 39.727]], "species": ["H", "H", "H", "H", "Pd", "Pd", "Pd", "H", "H", "H", "H", "Pd", "Si", "Si", "Pd", "Pd", "Pd", "H", "Pd", "Pd", "Ge", "Pd", "Pd", "Ge", "Pd", "Ge", "Si", "Si", "Ge", "Si", "Si", "Ge", "Ge", "Si", "Si", "Ge", "Ge", "Si", "Si", "Ge", "Ge", "Si", "Si", "Ge", "Ge", "Si", "Si", "Ge", "Ge", "Si", "Si", "Ge", "Ge", "Si", "Si", "Ge", "Ge", "Si", "Si", "Ge", "Ge", "Ge", "Ge", "Si", "Ge", "Si", "Ge", "Pd", "Si", "Pd", "Pd", "Si", "Pd", "Si", "Ge", "Pd", "Si", "Pd", "Pd", "Ge", "H", "Pd", "H", "Pd", "Pd", "H", "H", "Pd", "Pd", "Pd", "H", "H", "H", "H", "Pd", "H", "Pd", "H", "Pd", "H", "Pd", "H", "Pd", "H", "Pd", "H", "Pd", "H", "Pd", "H", "Pd", "H", "Pd", "H", "Pd", "H", "Pd", "H"], "cartesian_positions_angstrom": [[2.109, 4.869, -17.169], [-0.766, 4.845, -17.054], [-1.136, 7.525, -16.975], [2.469, 7.472, -16.952], [0.646, 1.653, -16.796], [0.666, 7.678, -16.491], [0.747, 4.746, -16.021], [-3.372, 5.466, -16.085], [0.492, 3.012, -15.552], [2.179, 4.219, -15.014], [-1.766, 3.983, -14.691], [-1.0, 2.362, -14.521], [-3.245, 5.996, -14.62], [0.538, 7.033, -14.29], [-1.725, 7.978, -14.478], [-0.938, 5.318, -13.751], [2.143, 5.342, -13.619], [0.583, 4.538, -13.216], [0.656, 9.315, -13.504], [0.446, 1.065, -12.386], [-1.513, 2.589, -11.972], [0.034, 7.174, -11.633], [0.705, 3.732, -11.589], [-0.807, 9.62, -11.55], [-1.771, 5.012, -10.994], [-2.156, 7.438, -10.173], [0.266, 5.271, -9.903], [0.016, 11.107, -9.829], [1.941, 6.955, -9.709], [-1.945, 8.307, -7.888], [-1.975, 2.812, -7.793], [0.012, 4.15, -7.786], [-0.004, 9.745, -7.822], [-3.926, 5.56, -5.865], [0.006, 5.553, -5.862], [-1.955, 6.929, -5.905], [1.957, 6.943, -5.866], [-1.96, 8.317, -3.921], [-1.96, 2.772, -3.921], [0.0, 9.703, -3.921], [0.0, 4.158, -3.921], [0.0, 0.0, -1.96], [0.0, 5.545, -1.96], [-1.96, 6.931, -1.96], [1.96, 6.931, -1.96], [-1.96, 8.317, 0.0], [-1.96, 2.772, 0.0], [0.0, 9.703, 0.0], [0.0, 4.158, 0.0], [-3.921, 5.545, 1.96], [0.0, 5.545, 1.96], [-1.96, 6.931, 1.96], [1.96, 6.931, 1.96], [1.96, 2.772, 3.921], [-1.96, 2.772, 3.921], [0.0, 9.703, 3.921], [0.0, 4.158, 3.921], [-3.902, 5.566, 5.837], [0.047, 5.544, 5.859], [-1.919, 6.908, 5.895], [1.984, 6.937, 5.892], [0.022, 4.017, 7.737], [0.037, 9.679, 7.729], [2.054, 2.677, 7.91], [-0.012, 5.138, 9.93], [1.96, 8.228, 7.918], [3.82, 5.458, 9.775], [4.376, 7.855, 9.853], [2.889, 1.905, 10.119], [1.905, 11.172, 11.388], [1.659, 6.992, 9.923], [-0.002, 4.585, 12.689], [-0.033, 9.07, 11.501], [2.039, 5.03, 11.542], [2.415, 8.348, 11.878], [1.384, 2.622, 12.512], [0.336, 11.479, 13.203], [-1.147, 6.108, 14.038], [1.953, 6.486, 13.51], [-1.113, 8.486, 14.561], [-0.158, 6.012, 15.523], [1.088, 9.378, 14.007], [-1.264, 4.258, 14.978], [0.739, 4.344, 15.04], [-3.495, 7.052, 15.255], [2.601, 7.533, 15.071], [2.116, 5.363, 15.291], [-0.895, 7.112, 16.694], [2.401, 8.749, 16.318], [-0.614, 10.13, 16.305], [1.038, 9.709, 16.928], [0.382, 3.752, 16.931], [-2.788, 6.556, 16.985], [0.889, 6.874, 17.194], [1.178, 10.76, 18.308], [-1.219, 7.941, 18.367], [0.717, 2.414, 18.078], [3.15, 5.078, 18.111], [0.865, 5.193, 17.884], [2.892, 7.779, 18.042], [1.248, 7.863, 18.58], [-0.815, 5.251, 18.652], [3.188, 6.598, 20.274], [1.037, 3.96, 19.318], [-0.738, 3.908, 19.994], [1.269, 6.785, 20.31], [-0.942, 6.699, 19.76], [1.297, 9.38, 19.601], [-1.075, 9.51, 19.444], [-2.785, 6.59, 20.326], [0.856, 8.189, 21.403], [-0.816, 4.93, 21.571], [1.279, 10.916, 21.705], [-0.859, 8.198, 20.846], [1.38, 2.599, 21.548], [2.959, 5.56, 21.699], [1.094, 5.392, 21.622], [3.369, 8.145, 21.297]]}}], "notes_on_the_results": {"notes": ["at hole barriers under 0.13 eV the Fermi level is inside r²SCAN's own valence band, whose holes may hold the barrier up", "in all of its cells the two crystals have mixed, so the interface isn't abrupt: the barrier there is that of the mixed layer found, and not of the contact's own crystal and face, and the interface energy includes the heat of that reaction, as far as this thin cell and short search let it go", "the search could add or remove atoms at the chemical potentials given, as if from a reservoir, and the interface energy includes what that gained; had the two crystals been their only source, with pure elements left over, the same cells would give −0.79 J/m², or less if those elements reacted in turn"]}, "run_times": ["structure search with the learned potential PET-MAD, 4 runs (121 to 239 atoms): 886 to 1,356 s each on 16 vCPUs (AMD EPYC).", "r²SCAN relaxation in our DFT code (239 atoms): 668 s on 16 vCPUs (Intel Xeon).", "r²SCAN single point in our DFT code (239 atoms): 1,252 s on 60 vCPUs (Intel Xeon).", "structure search with the learned potential PET-MAD, 3 runs (118 to 245 atoms): 817 to 2,618 s each on 16 vCPUs (AMD EPYC, Intel Xeon).", "r²SCAN relaxation of a contact's cell in our DFT code, 2 runs (118 to 176 atoms): 76 to 303 s each on 16 vCPUs (AMD EPYC, Intel Xeon).", "r²SCAN single point of a contact's cell in our DFT code (176 atoms): 72 s on 32 vCPUs (AMD EPYC).", "r²SCAN single point of the bulk semiconductor in our DFT code (2 atoms): 5 s on 16 vCPUs (AMD EPYC).", "r²SCAN single points of the bulk references in our DFT code, 3 runs (2 atoms): 4 to 5 s each on 16 vCPUs (AMD EPYC, Intel Xeon).", "r²SCAN single points of the bulk references in our DFT code, 3 runs (1 to 2 atoms): 3 to 7 s each on 8 vCPUs (AMD EPYC, Intel Xeon).", "r²SCAN single point of a contact's cell in our DFT code (118 atoms): 60 s on 16 vCPUs (AMD EPYC)."]}